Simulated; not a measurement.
{"formula": "V6CrSi", "space_group": "Pm-3", "property": "electric field gradients and quadrupole couplings", "method": {"name": "r²SCAN", "program": "dft", "known_error": "In our tests on 74 crystals, none a known magnet or with a U, 83 quadrupole couplings lay typically 10% from the measured ones, but small ones can be far off, and in four salts with nearly degenerate d orbitals Fe's Mössbauer splittings were mostly 1.6 to 3 times too large."}, "notes": ["The gradients are for atoms at rest. Vzz is the tensor's principal value of largest size. A coupling is the size of eQVzz/h, for the isotope's tabulated quadrupole moment Q (Stone, IAEA, INDC(NDS)-0833, 2021).", "The gradients are those of the magnetic state, whose order, uneven filling of the orbitals or slight distortion can give a site a gradient or an asymmetry that the structure's symmetry forbids. Where it makes a site's atoms differ, the largest is given. An NQR line leaves out the hyperfine field of that order, which would split it.", "The remaining notes are on the crystal's structure and ground state.", "r²SCAN puts the magnetic metals Cr, Fe and Co too low in energy beside many of their compounds, so one that has been made can seem unstable, most of all where that element is among its competing phases.", "r²SCAN can give a metal moments that are too large, or that the real one lacks, and can choose the wrong order."], "caution": "Some of these results are doubtful; see the notes after them.", "structure": {"cell": {"a": 4.692}, "sites": [["V", "6f", 0.2471, 0, 0.5], ["Cr", "1a", 0, 0, 0], ["Si", "1b", 0.5, 0.5, 0.5]], "relaxed_in": "r²SCAN", "starting_structure": "a calculated one from the Alexandria database"}, "values": {"sites": {"V": {"Vzz_1e21_V_per_m2": -4.28, "asymmetry": 0.86, "Vzz_axis": "along ⟨100⟩", "isotope": "51V", "quadrupole_coupling_size_MHz": 5.39, "highest_NQR_line_MHz": 1.06}, "Cr": {"Vzz_1e21_V_per_m2": 0.0}, "Si": {"Vzz_1e21_V_per_m2": 0.0}}}, "ground_state": {"method": "r²SCAN", "program": "dft", "energy_above_hull_meV_per_atom": 24, "magnetic_order": "ferrimagnetic"}, "notes_on_the_results": {"notes": ["By Löwdin's projections, V's d orbitals hold 4.05 electrons, and dxy + dx²−y² − (dxz + dyz)/2 − dz² is +0.05, with z along the axis of Vzz. These counts move charge from anions to cations, so they compare only between sites with like neighbours, and to about 0.03 electron. A positive imbalance makes Vzz more positive, but uneven p orbitals, which aren't counted, often outweigh it.", "Where the asymmetry is near 1, Vzz's sign and axis say little."]}, "run_times": {"this_property": ["r²SCAN single point with electric field gradients, 2 runs (8 atoms, spin-polarised): 34 s (2,000 k-points) and 75 s (4,000 k-points) on 16 vCPUs (AMD EPYC).", "r²SCAN single point (8 atoms, 864 k-points, spin-polarised): 63 s on 4 vCPUs (AMD EPYC).", "Together these used 33 vCPU-minutes."]}}